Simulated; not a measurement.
{"formula": "Ba(VO)2(PO4)2", "space_group": "P2_1/c", "property": "band gap and magnetic moments under pressure", "method": {"name": "r²SCAN+U (U = 1 eV on V), from cells of slightly less and more volume with the shape and atoms relaxed, at 0 K", "program": "dft", "known_error": "In our tests of r²SCAN on nine mostly stiff crystals without moments, the gap's dE/d ln V was on average 1.0 eV from the measured one and its dE/dP 7 meV per GPa, though a soft crystal's error per GPa can be many times that, and those tests say nothing of a magnet's slopes."}, "notes": ["The remaining notes are on the crystal's structure and ground state.", "r²SCAN+U can choose the wrong magnetic order, or give one to a crystal that really has none.", "A U can give moments to a compound with one d electron that really has none, as it does the metal SrVO₃, and VO₂, whose ions really pair."], "caution": "Some of these results are doubtful; see the notes after them.", "structure": {"cell": {"a": 5.238, "b": 9.218, "c": 16.266, "beta": 92.77}, "sites": [["Ba", "4e", -0.0026, 0.2037, 0.1825], ["V", "4e", 0.1224, 0.684, 0.5639], ["V", "4e", 0.4567, 0.048, 0.3419], ["P", "4e", 0.3805, 0.094, 0.8299], ["P", "4e", 0.3885, 0.2031, 0.5255], ["O", "4e", 0.1368, 0.0713, 0.8779], ["O", "4e", 0.1511, 0.1958, 0.0248], ["O", "4e", 0.1698, 0.6708, 0.117], ["O", "4e", 0.1952, 0.5223, 0.8027], ["O", "4e", 0.347, 0.5152, 0.2585], ["O", "4e", 0.3553, 0.7141, 0.4728], ["O", "4e", 0.3614, 0.1042, 0.4512], ["O", "4e", 0.3739, 0.5569, 0.6195], ["O", "4e", 0.3746, 0.1239, 0.6091], ["O", "4e", 0.3907, 0.2506, 0.2958]], "relaxed_in": "r²SCAN+U (U = 1 eV on V)", "starting_structure": "a measured one from the Crystallography Open Database"}, "values": {"gap_slope_with_pressure_meV_per_GPa": -3.9, "gap_slope_with_log_volume_eV": 0.3, "least_direct_gap_slope_with_log_volume_eV": 0.32, "log_moment_slope_with_log_volume": 0.23, "hydrostatic_bulk_modulus_GPa": 77.5}, "ground_state": {"method": "r²SCAN+U", "program": "dft", "energy_above_hull_meV_per_atom": 6, "band_gap_eV": 2.21, "magnetic_order": "antiferromagnetic"}, "notes_on_the_results": {"notes": ["With 2% less and more volume (steps of 0.02 in ln V), and the shape and atoms relaxed, in the same magnetic order, the pressure changes by +1.63 and −1.47 GPa, which is a bulk modulus of 77.5 GPa. Each 1% of volume changes a by 0.19%, b by 0.33% and c by 0.48%, and the angles too.", "The r²SCAN+U gap changes by −7 meV when squeezed and by +6 meV when stretched, so dE/d ln V is 0.30 eV and dE/dP is −3.9 meV per GPa.", "The gap stays direct, so the least direct gap has nearly the same slope.", "The integral of the spin density's size, which is 0.18 μB per atom, changes by −0.47% when squeezed and by +0.46% when stretched, so d ln m/d ln V is 0.23.", "A slope of under 1 eV in the volume is within the method's error, so even its sign is unsure."]}, "run_times": {"this_property": ["r²SCAN+U relaxation in a fixed cell, 9 runs (120 atoms, 24 k-points, spin-polarised): from 2.9 min (4 steps) to 5.4 min (7 steps) on 16 vCPUs (AMD EPYC), summing to 35 min.", "r²SCAN+U single point with band energies, 3 runs (120 atoms, 24 k-points, bands at 32 k-points, spin-polarised): 3.3 to 3.9 min each on 16 vCPUs (AMD EPYC), summing to 11 min.", "Together these used 12 vCPU-hours."]}}